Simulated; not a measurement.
{"formula": "Pd8GeBi2", "space_group": "Immm", "property": "Bader charges", "method": {"name": "r²SCAN, with Bader's analysis of the density", "program": "our DFT code", "known_error": "In our tests on over 100 crystals, our DFT code's and VASP's mean charges of an element differed by 0.01 e in the median, and by about 0.3 e at most, in perchlorates, where our DFT code's match a calculation with all the electrons."}, "notes": ["Sites are numbered by element in the order of the structure's list, and are given only where an element's atoms differ by 0.05 e or more.", "A Bader charge is not an oxidation state: in a salt it's usually smaller, and in an alloy it also counts how the atoms share the space.", "Our own script averages the atoms' charges, and gives any maximum of the density on a bond between two like atoms of a non-metal or metalloid to those atoms.", "Electrons between the atoms, as in an electride, count as an atom's unless the density has a maximum there.", "The values leave out spin–orbit coupling."], "values": {"mean_charges_e": {"Pd": -0.21, "Ge": 0.57, "Bi": 0.57}, "charges_of_unlike_sites_e": {"Pd1": -0.18, "Pd2": -0.19, "Pd3": -0.24}, "mean_basin_volumes_Å3": {"Pd": 17.2, "Ge": 12.5, "Bi": 19.5}}, "structure": {"cell": {"a": 4.564, "b": 5.993, "c": 13.796}, "sites": [["Pd", "4g", 0, 0.2338, 0], ["Pd", "4i", 0, 0, 0.1856], ["Pd", "8l", 0, 0.2435, 0.3663], ["Ge", "2b", 0, 0.5, 0.5], ["Bi", "4j", 0.5, 0, 0.3229]], "relaxed_in": "r²SCAN", "starting_structure": "a calculated one from the Alexandria database"}, "ground_state": {"method": "r²SCAN", "program": "our DFT code", "energy_above_hull_meV_per_atom": 50, "magnetic_order": "none"}, "run_times": {"this_property": ["Our DFT code, r²SCAN single point with Bader charges (11 atoms, 480 k-points): 44 s on 4 vCPUs (Intel Xeon)."]}}